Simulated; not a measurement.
{"material": "LaRh₂ on CdSe(0001)", "family": "metallic compounds on III–V and II–VI semiconductors", "design": {"semiconductor": "CdSe", "face": "(0001)", "contact": "LaRh2"}, "name": "LaRh₂ on CdSe(0001)", "semiconductor": "CdSe", "semiconductor_face": "(0001)", "contact": "LaRh2", "contact_structure": "relaxed from COD 1539384", "contact_space_group": "Fd-3m", "spin": "none, so any magnetic order is left out", "terminating_element": null, "segregated_element": null, "method": "Periodic cells of alternating semiconductor and contact, each with two interfaces and its own orientation of the contact, which takes the strain. The learned potential PET-MAD chose each cell's endings and arrangement. Our DFT code then relaxed all but the semiconductor's middle in r²SCAN (PAW, 480 eV). A barrier joins r²SCAN's Fermi level to the bulk's HSE06 band edges through the electrostatic potential in that middle, with spin–orbit coupling in the valence edge. It is the named face's, and the interface energy is the mean of that face's and the opposite one's. The interface energy is against the bulk semiconductor and the strained contact, whose strain energy is the learned potential's, at the chemical potentials given, which are in the middle of any range that is left free, and against the pure element for any added atoms. That with no reservoir has each cell at the potentials that favour it least, of those that the two crystals allow. A relaxation has settled once its forces are under 0.12 eV/Å and the next step promises under 0.03 eV, or once they are under 0.35 eV/Å and two steps have gained under 0.03 eV.", "check_against_measurements": {"summary": "This method failed its comparison with measurements on such contacts. Against 47 published barriers of cleanly laid contacts on III–V crystals, nearly all pure metals and two on an antimony-covered face, it was 0.30 eV off (root mean square), and 0.19 eV too low on average. The difference between two contacts on one crystal was 0.22 eV off, which is worse than the 0.17 eV of predicting none, though the difference between two semiconductors under one metal did beat that. These compounds, the ordered alloys and interface energies are unchecked. So these values are this method's, and aren't known to be a real contact's.", "properties": {}}, "notes": ["on this polar face the barrier is rough, as the potential's slope in the semiconductor's middle is followed in a straight line to the face", "every interface is clean and at 0 K; the search lets the outer 3 to 4 Å of each crystal mix, which for a reactive metal can take up most or all of the contact, as that may be only 11 Å thick", "the search is short and can miss the lowest arrangement, and the barriers have no image lowering or band bending", "the k-mesh is shifted to leave out the zone's centre, so states at a band's very edge aren't sampled; a negative barrier means that the Fermi level lies in the band, and its size is rough", "VASP supplied the band edges' small steps from the k-mesh to the true extrema, and the spin–orbit shift", "the search could add or remove outer atoms, so the element that meets the contact needn't be the one that usually ends this face", "the comparison with measurements above has no II–VI crystal; in a separate one, electron barriers on ZnS, ZnTe and CdTe were nearly 0.4 eV too low"], "caution": "Some of these results are doubtful; see the notes after them.", "electron_barrier_eV": -0.37, "hole_barrier_eV": 1.79, "hse06_band_gap_eV": 1.41, "interface_energy_J_per_m2": -0.62, "interface_energy_with_no_reservoir_J_per_m2": 0.42, "values_are": "means over the cells", "cells_without_a_result": 0, "barrier_standard_error_eV": 0.14, "barrier_standard_error_is": "from the 0.14 eV by which such a contact's cells usually scatter", "chemical_potentials_against_the_elements_eV": {"Cd": -0.76, "Se": -0.76, "La": -1.1, "Rh": -0.55}, "cells": [{"contact_face": "(100)", "contact_strains_percent": [-1.6, -5.3], "area_angstrom2": 81.8, "formula": "Cd35La23Rh35Se41", "electron_barrier_eV": -0.37, "hole_barrier_eV": 1.79, "interface_energy_J_per_m2": -0.62, "rough_electron_barrier_at_the_opposite_face_eV": -0.37, "k_mesh": [4, 4, 1], "largest_force_eV_per_angstrom": 0.055, "relaxation_settled": true, "thickest_mixed_layer_angstrom": 4.2, "contact_atoms": 58, "contact_atoms_over_3.6_angstrom_from_the_semiconductors": 36, "structure_from_the_learned_potential": {"lattice_angstrom": [[0.0, 7.528, 0.0], [-10.865, -3.764, 0.0], [-5.592, -1.415, 41.924]], "species": ["Rh", "Rh", "Rh", "Rh", "Rh", "Rh", "La", "La", "Rh", "Rh", "Rh", "Rh", "Rh", "Rh", "La", "La", "Se", "Se", "Se", "La", "La", "Se", "Cd", "Se", "Cd", "Se", "Cd", "Cd", "Cd", "La", "Se", "Se", "Se", "Se", "Se", "Cd", "Cd", "Cd", "Cd", "Cd", "Se", "Se", "Se", "Se", "Se", "Cd", "Cd", "Cd", "Cd", "Cd", "Se", "Se", "Se", "Se", "Se", "Cd", "Cd", "Cd", "Cd", "Cd", "Se", "Se", "Se", "Se", "Se", "Cd", "Cd", "Cd", "Cd", "Cd", "Se", "Se", "Se", "Se", "Se", "Cd", "Cd", "Cd", "Cd", "Cd", "Se", "Se", "Se", "Se", "Se", "Cd", "Cd", "Cd", "Cd", "Cd", "Se", "Se", "Se", "Se", "La", "La", "Se", "La", "La", "La", "Rh", "Rh", "Rh", "Rh", "Rh", "La", "La", "Rh", "Rh", "Rh", "Rh", "Rh", "Rh", "La", "La", "La", "Rh", "Rh", "Rh", "Rh", "Rh", "Rh", "La", "La", "La", "Rh", "Rh", "Rh", "Rh", "Rh", "Rh", "La", "La", "La"], "cartesian_positions_angstrom": [[-4.003, 3.772, -19.521], [-2.039, 5.476, -19.485], [-5.785, 1.926, -19.471], [-9.413, -1.956, -19.46], [-7.576, 0.0, -19.493], [-0.248, 7.308, -19.346], [-6.788, 5.012, -18.35], [-10.138, 0.61, -18.018], [-2.011, 3.759, -17.534], [-4.065, 5.457, -17.528], [-5.657, 0.085, -17.518], [-7.603, 1.767, -17.524], [-0.327, 1.658, -17.43], [-9.315, 3.643, -17.496], [-1.901, -0.608, -16.847], [-4.459, 2.54, -16.807], [-7.187, 3.602, -15.763], [-1.644, 2.385, -15.422], [-4.755, -0.832, -15.409], [-9.852, -3.136, -14.703], [-7.228, 0.799, -14.724], [-1.152, 6.264, -13.883], [-2.984, 0.68, -13.61], [-9.59, -0.5, -13.468], [-3.736, 3.105, -12.187], [-8.269, 2.797, -12.561], [-6.102, 4.45, -11.934], [-4.983, 0.161, -11.789], [-7.618, -0.694, -11.67], [-10.647, 1.502, -11.472], [-2.08, 3.788, -9.69], [-0.0, 7.472, -9.444], [-8.77, 0.03, -9.331], [-4.287, 0.062, -9.213], [-6.456, 3.833, -9.227], [-10.961, -1.322, -8.403], [-6.454, -1.204, -8.349], [-8.64, 2.635, -8.374], [-2.136, 6.214, -8.394], [-4.262, 2.608, -8.395], [-10.865, -1.255, -5.757], [-6.519, -1.255, -5.757], [-8.692, 2.509, -5.757], [-2.173, 6.273, -5.757], [-4.346, 2.509, -5.757], [-8.692, 0.0, -4.877], [-4.346, 0.0, -4.877], [-6.519, 3.764, -4.877], [0.0, 0.0, -4.877], [-2.173, 3.764, -4.877], [-8.692, 0.0, -2.212], [-4.346, 0.0, -2.212], [-6.519, 3.764, -2.212], [0.0, 0.0, -2.212], [-2.173, 3.764, -2.212], [-10.865, -1.255, -1.332], [-6.519, -1.255, -1.332], [-8.692, 2.509, -1.332], [-2.173, 6.273, -1.332], [-4.346, 2.509, -1.332], [-10.865, -1.255, 1.332], [-6.519, -1.255, 1.332], [-8.692, 2.509, 1.332], [-2.173, 6.273, 1.332], [-4.346, 2.509, 1.332], [-8.692, 0.0, 2.212], [-4.346, 0.0, 2.212], [-6.519, 3.764, 2.212], [0.0, 0.0, 2.212], [-2.173, 3.764, 2.212], [-8.692, 0.0, 4.877], [-4.346, 0.0, 4.877], [-6.519, 3.764, 4.877], [0.0, 0.0, 4.877], [-2.173, 3.764, 4.877], [-10.865, -1.255, 5.757], [-6.519, -1.255, 5.757], [-8.692, 2.509, 5.757], [-2.173, 6.273, 5.757], [-4.346, 2.509, 5.757], [-10.838, -1.226, 8.349], [-6.504, -1.389, 8.384], [-8.696, 2.63, 8.795], [-2.272, 6.381, 8.384], [-4.345, 2.607, 8.637], [-2.051, 3.905, 9.129], [-8.619, -0.02, 9.098], [-0.17, 0.122, 9.321], [-4.495, 0.021, 9.223], [-6.461, 3.892, 9.835], [-8.439, -0.769, 11.609], [-1.064, 4.025, 11.73], [-1.024, 0.097, 11.898], [-5.025, -0.127, 11.912], [-3.235, 2.066, 12.141], [-9.534, 1.994, 12.085], [-5.946, 3.825, 12.486], [-3.255, 5.487, 13.204], [-10.223, -1.836, 13.678], [-6.995, -0.175, 14.166], [-0.659, 4.258, 14.365], [-4.176, 0.168, 14.518], [-7.575, 4.348, 14.452], [-9.267, 2.24, 14.421], [-2.564, 2.349, 14.631], [-5.142, 3.198, 15.415], [-1.236, 6.98, 15.512], [-4.112, 6.031, 16.543], [-9.481, 4.215, 16.383], [-0.541, 2.241, 16.447], [-2.264, 4.244, 16.505], [-7.643, 2.274, 16.485], [-5.742, 0.467, 16.672], [-6.998, 5.291, 17.291], [-3.172, 1.397, 17.575], [-10.111, 1.013, 17.107], [-9.545, -1.507, 18.476], [-5.944, 2.36, 18.53], [-2.24, 6.025, 18.449], [-7.671, 0.411, 18.526], [-4.132, 4.188, 18.474], [-0.463, 0.368, 18.42], [-5.032, -0.564, 19.545], [-1.315, 3.292, 19.464], [-8.666, 3.202, 19.46], [-7.678, -1.513, 20.412], [-4.172, 2.24, 20.554], [-0.484, 6.136, 20.481], [-9.579, 0.426, 20.396], [-5.906, 4.107, 20.533], [-2.247, 0.473, 20.466], [-7.035, 1.068, 21.78], [-3.21, 5.082, 21.523], [-10.161, -2.123, 21.721]]}, "structure_relaxed_in_r2scan": {"lattice_angstrom": [[0.0, 7.528, 0.0], [-10.865, -3.764, 0.0], [-5.567, -1.401, 41.953]], "species": ["Rh", "Rh", "Rh", "Rh", "Rh", "Rh", "La", "La", "Rh", "Rh", "Rh", "Rh", "Rh", "Rh", "La", "La", "Se", "Se", "Se", "La", "La", "Se", "Cd", "Se", "Cd", "Se", "Cd", "Cd", "Cd", "La", "Se", "Se", "Se", "Se", "Se", "Cd", "Cd", "Cd", "Cd", "Cd", "Se", "Se", "Se", "Se", "Se", "Cd", "Cd", "Cd", "Cd", "Cd", "Se", "Se", "Se", "Se", "Se", "Cd", "Cd", "Cd", "Cd", "Cd", "Se", "Se", "Se", "Se", "Se", "Cd", "Cd", "Cd", "Cd", "Cd", "Se", "Se", "Se", "Se", "Se", "Cd", "Cd", "Cd", "Cd", "Cd", "Se", "Se", "Se", "Se", "Se", "Cd", "Cd", "Cd", "Cd", "Cd", "Se", "Se", "Se", "Se", "La", "La", "Se", "La", "La", "La", "Rh", "Rh", "Rh", "Rh", "Rh", "La", "La", "Rh", "Rh", "Rh", "Rh", "Rh", "Rh", "La", "La", "La", "Rh", "Rh", "Rh", "Rh", "Rh", "Rh", "La", "La", "La", "Rh", "Rh", "Rh", "Rh", "Rh", "Rh", "La", "La", "La"], "cartesian_positions_angstrom": [[-3.994, 3.712, -19.499], [-2.117, 5.527, -19.484], [-5.846, 1.933, -19.462], [-9.448, -1.964, -19.431], [-7.616, -0.021, -19.447], [-0.232, 7.269, -19.354], [-6.785, 4.957, -18.389], [-10.172, 0.613, -18.068], [-2.022, 3.789, -17.506], [-4.078, 5.451, -17.528], [-5.671, 0.074, -17.532], [-7.638, 1.731, -17.414], [-0.424, 1.613, -17.423], [-9.3, 3.711, -17.422], [-1.899, -0.663, -16.835], [-4.451, 2.504, -16.839], [-7.133, 3.64, -15.722], [-1.639, 2.42, -15.41], [-4.744, -0.785, -15.421], [-9.867, -3.158, -14.745], [-7.303, 0.794, -14.786], [-1.161, 6.25, -13.853], [-2.984, 0.697, -13.67], [-9.622, -0.544, -13.41], [-3.702, 3.169, -12.384], [-8.289, 2.77, -12.513], [-6.104, 4.414, -12.002], [-4.992, 0.149, -11.859], [-7.613, -0.737, -11.676], [-10.643, 1.48, -11.486], [-2.074, 3.797, -9.624], [0.01, 7.495, -9.428], [-8.74, 0.04, -9.298], [-4.275, 0.063, -9.237], [-6.44, 3.836, -9.235], [-10.935, -1.3, -8.428], [-6.435, -1.199, -8.383], [-8.632, 2.641, -8.412], [-2.121, 6.224, -8.42], [-4.251, 2.603, -8.428], [-10.865, -1.255, -5.757], [-6.519, -1.255, -5.757], [-8.692, 2.509, -5.757], [-2.173, 6.273, -5.757], [-4.346, 2.509, -5.757], [-8.692, 0.0, -4.877], [-4.346, 0.0, -4.877], [-6.519, 3.764, -4.877], [0.0, 0.0, -4.877], [-2.173, 3.764, -4.877], [-8.692, 0.0, -2.212], [-4.346, 0.0, -2.212], [-6.519, 3.764, -2.212], [0.0, 0.0, -2.212], [-2.173, 3.764, -2.212], [-10.865, -1.255, -1.332], [-6.519, -1.255, -1.332], [-8.692, 2.509, -1.332], [-2.173, 6.273, -1.332], [-4.346, 2.509, -1.332], [-10.865, -1.255, 1.332], [-6.519, -1.255, 1.332], [-8.692, 2.509, 1.332], [-2.173, 6.273, 1.332], [-4.346, 2.509, 1.332], [-8.692, 0.0, 2.212], [-4.346, 0.0, 2.212], [-6.519, 3.764, 2.212], [0.0, 0.0, 2.212], [-2.173, 3.764, 2.212], [-8.692, 0.0, 4.877], [-4.346, 0.0, 4.877], [-6.519, 3.764, 4.877], [0.0, 0.0, 4.877], [-2.173, 3.764, 4.877], [-10.865, -1.255, 5.757], [-6.519, -1.255, 5.757], [-8.692, 2.509, 5.757], [-2.173, 6.273, 5.757], [-4.346, 2.509, 5.757], [-10.859, -1.235, 8.337], [-6.578, -1.393, 8.323], [-8.705, 2.617, 8.717], [-2.237, 6.372, 8.35], [-4.355, 2.634, 8.533], [-2.071, 3.902, 9.218], [-8.656, -0.017, 9.159], [-0.16, 0.123, 9.385], [-4.499, 0.034, 9.053], [-6.458, 3.885, 9.8], [-8.467, -0.795, 11.65], [-1.163, 3.962, 11.742], [-1.002, 0.071, 11.962], [-4.981, -0.403, 11.58], [-3.353, 1.928, 12.194], [-9.493, 2.0, 12.156], [-6.056, 3.595, 12.471], [-3.238, 5.516, 13.273], [-10.256, -1.786, 13.747], [-6.751, -0.236, 14.074], [-0.615, 4.292, 14.495], [-3.903, 0.203, 14.751], [-7.571, 4.404, 14.426], [-9.242, 2.266, 14.459], [-2.572, 2.48, 14.651], [-5.172, 3.253, 15.474], [-1.22, 7.001, 15.613], [-4.21, 5.93, 16.622], [-9.461, 4.261, 16.406], [-0.547, 2.284, 16.52], [-2.245, 4.286, 16.618], [-7.656, 2.281, 16.522], [-5.741, 0.481, 16.668], [-7.009, 5.342, 17.36], [-3.169, 1.414, 17.626], [-10.115, 1.089, 17.234], [-9.547, -1.483, 18.498], [-5.949, 2.392, 18.562], [-2.275, 6.063, 18.526], [-7.675, 0.436, 18.548], [-4.093, 4.146, 18.563], [-0.454, 0.369, 18.471], [-5.051, -0.538, 19.593], [-1.305, 3.274, 19.538], [-8.649, 3.234, 19.531], [-7.675, -1.486, 20.504], [-4.182, 2.253, 20.594], [-0.497, 6.138, 20.527], [-9.564, 0.446, 20.472], [-5.908, 4.102, 20.588], [-2.25, 0.473, 20.504], [-7.019, 1.083, 21.809], [-3.219, 5.083, 21.533], [-10.173, -2.119, 21.74]]}}], "notes_on_the_results": {"notes": ["in cell 1 the two interfaces together are rich in the semiconductor's anions, as the search could choose among a face's endings and add atoms; a real contact with fewer to draw on could have another barrier", "at electron barriers under 0.16 eV the Fermi level is inside r²SCAN's own conduction band, whose electrons may hold the barrier up", "in its cell the two crystals have mixed, so the interface isn't abrupt: the barrier there is that of the mixed layer found, and not of the contact's own crystal and face, and the interface energy includes the heat of that reaction, as far as this thin cell and short search let it go", "the search could add or remove atoms at the chemical potentials given, as if from a reservoir, and the interface energy includes what that gained; had the two crystals been their only source, with pure elements left over, the same cells would give 0.42 J/m², or less if those elements reacted in turn", "the calculated gap is 0.2 to 0.4 eV narrower than the measured one"]}, "run_times": ["structure search with the learned potential PET-MAD (134 atoms): 873 s on 16 vCPUs (AMD EPYC).", "r²SCAN relaxation in our DFT code (134 atoms): 480 s on 16 vCPUs (AMD EPYC).", "r²SCAN single point in our DFT code (134 atoms): 982 s on 60 vCPUs (Intel Xeon)."]}